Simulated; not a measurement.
{"formula": "BaBiBS4", "space_group": "C2/m", "property": "point defect", "of": {"defect": "Ba on Bi's site"}, "method": {"name": "HSE06 supercell at one k-point, with the atoms held where r²SCAN left them after a search in PBEsol, and corrected for its size", "program": "VASP 6.6.1, with our DFT code for the band gap and the permittivities, and pydefect 0.10.1 for the correction", "known_error": "This sort of defect wasn't checked systematically, but donors' levels deeper than 0.1 eV were 0.3 eV from measured ones on average, and anion vacancies' 0.5 eV."}, "notes": ["This Ba has no valence electron left to give once the defect's charge is −1, so at +1 the further holes are on the host's atoms. Only the nearest neighbours are listed, so longer bonds may be left out.", "In such a compound of Bi, HSE06's gap may be too wide as well as too narrow, and the levels' depths err with it.", "The remaining notes are on the crystal's structure and ground state.", "Without spin–orbit coupling, the gap in r²SCAN of a compound of Pb, Bi or Po can be far wider than the real one, as it is in PbTe and Bi₂Te₃.", "With spin–orbit coupling a gap in r²SCAN is usually too narrow, so it needn't be nearer the real one than the gap without."], "caution": "Some of these results are doubtful; see the notes after them.", "values": {"host_band_gap_eV": 2.79, "stable_charges": [1, -1], "transition_levels": [{"charges": "+1/-1", "above_valence_band_eV": 1.07, "below_conduction_band_eV": 1.71}]}, "structure": {"cell": {"a": 15.173, "b": 6.269, "c": 7.676, "beta": 101.29}, "sites": [["Ba", "4i", 0.1805, 0, 0.1905], ["Bi", "4i", 0.4515, 0, 0.2419], ["B", "4i", 0.1041, 0, 0.656], ["S", "4i", 0.0348, 0, 0.82], ["S", "4i", 0.3397, 0, 0.9546], ["S", "8j", 0.1395, 0.2477, 0.5708]], "relaxed_in": "r²SCAN", "starting_structure": "a measured one from the Crystallography Open Database"}, "ground_state": {"method": "r²SCAN", "program": "our DFT code", "energy_above_hull_meV_per_atom": 0, "magnetic_order": "none"}, "notes_on_the_results": {"notes": ["Charges from +1 to −1 were calculated, in a supercell of 56 atoms whose images lie 9.9 Å apart. There, at one mean-value k-point, away from Γ, VASP relaxed ten defect structures with PBEsol, and then, with r²SCAN, the best at each charge that the defect held. A relaxation stops, often at its first step in the second functional, once it is predicted to gain under 4 meV more in the first or 8 meV in the second, and that gain is counted. One that runs out of steps may have up to 50 meV left. The size correction (after Kumagai and Oba) uses a static permittivity taken as 8 to over 200 by axis. In our DFT code's perturbation theory with r²SCAN a polar vibration is too near zero in frequency to fix the permittivity, and that vibration is taken as real and very soft.", "VASP then ran HSE06 on four of the defect's structures and on the perfect cell, with the atoms held. Those are the states that were stable in r²SCAN or might become so, and the hybrid hasn't tested any other charge. The valence-band top is the perfect cell's highest level, moved by r²SCAN's step from its k-point to the true top, and the gap of 2.8 eV is HSE06's by our DFT code. These values leave out spin–orbit coupling, which narrows the ground state's gap by 0.31 eV.", "As the Fermi level rises through the gap, the defect's charge goes from +1 to −1. (+1/−1) lies 1.07 eV above the valence-band top and 1.71 eV below the conduction-band bottom. It takes more than one electron at once (negative U), and there the charge 0 lies 0.57 eV higher.", "Counting from the valence-band top, the study from r²SCAN's energies, in the same gap, has (+1/−1) at 0.93 eV.", "At a charge of −1, it has 8 S at 3.05 to 3.36 Å and 2 B at 3.54 Å, where Bi had 5 S at 2.51 to 3.18 Å and 2 B at 3.38 Å, and lies 0.5 Å off the site. At a charge of +1, it has 8 S at 3.04 to 3.58 Å and 1 B at 3.62 Å, where Bi had 5 S at 2.51 to 3.18 Å and 1 B at 3.38 Å, and lies 0.7 Å off the site, and 2 S atoms have moved 1.0 to 1.3 Å off their sites, and two S have formed a bond of 2.08 Å.", "At a charge of −1 at least one starting structure didn't settle, or rearranged the whole cell, and is left out."]}, "run_times": {"this_property": ["Our DFT code, r²SCAN single point (14 atoms, 30 k-points): 9 s on 4 vCPUs (AMD EPYC).", "Our DFT code, HSE06 single point with band energies (14 atoms, 30 k-points, bands at 5 k-points): 3.0 min on 16 vCPUs (AMD EPYC).", "Our DFT code, r²SCAN single point with band energies (14 atoms, 64 k-points, bands at 4 k-points): 15 s on 4 vCPUs (AMD EPYC).", "Our DFT code, r²SCAN DFPT Γ-point phonons, permittivity and Born charges with their ground state (14 atoms, 48 k-points, further k-points of its own for the field's response): 59 s on 16 vCPUs (AMD EPYC).", "Our DFT code, r²SCAN DFPT Γ-point phonons with their ground state (14 atoms, 192 k-points): 82 s on 16 vCPUs (AMD EPYC).", "pydefect, finite-size charge corrections, 20 runs: 3 to 7 s each on 4 vCPUs (AMD EPYC), summing to 89 s.", "Its runs, timed or not, include those on the perfect crystal, and the semilocal search for the defect's structures."]}}